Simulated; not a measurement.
{"formula": "PbSe", "space_group": "Fm-3m", "property": "an insulator's band gap by Slater's half-occupation idea, a semilocal stand-in for GW", "method": {"name": "the DFT-1/2 method, starting from the crystal as relaxed in r²SCAN+rVV10", "program": "VASP 6.6.1; Quantum ESPRESSO 7.5 for the free atoms' tabulated potentials", "run_in": "PBEsol-1/2", "in_general": "Ferreira, Marques and Teles's method (2008) adds to PBEsol the change in an atom's potential on losing half an electron, cut off to give the widest gap. It is self-consistent, without spin–orbit coupling. Against Tran and Blaha's measured gaps (2017), ours average 0.3 eV too wide for 32 semiconductors (at worst 1.0), and too narrow for five wide-gap oxides (0.5), seven wide-gap halides (1.0), and copper(I) oxide and halides (0.9). Quantum ESPRESSO's atomic code gives that change in the potential, and VASP the levels. Our own scripts trim the change, add it to the PAW data, choose the shells and radii, and find the band edges.", "caveats": ["Its base functional and its rule for d shells were kept here partly because the alternatives overshot measured gaps further, and this crystal may have been among those compared."]}, "structure": {"cell": {"a": 6.14}, "sites": [["Pb", "4a", 0, 0, 0], ["Se", "4b", 0.5, 0.5, 0.5]], "relaxed_in": "r²SCAN+rVV10", "starting_structure": "a measured one from the Crystallography Open Database"}, "values": {"band_gap_in_PBEsol-1/2_in_eV": 1.66, "excess_of_the_least_direct_gap_over_the_band_gap_in_PBEsol-1/2_in_eV": 0}, "notes_on_the_results": {"notes": ["Band gap in PBEsol-1/2, by VASP, on the structure that r²SCAN+rVV10 gave: 1.66 eV, direct, at L.", "In plain PBEsol, the valence top's projection on the atoms' orbitals is 57% Se p and 42% Pb s. Half an electron was taken from each of Se 4p and Pb 6s.", "The radii were scanned on a coarser k-mesh, where plain PBEsol gives a gap of 0.23 eV. With Se 4p's potential cut off at 1.68, 1.97 and 2.30 Å, the gap is 1.50, 1.66 and 1.50 eV, against 0.54 without it, so 1.97 Å was taken. With Pb 6s's potential cut off at 1.08, 1.27 and 1.48 Å, the gap is 1.59, 1.66 and 1.59 eV, against 1.31 without it, so 1.27 Å was taken.", "With the correction, the projection is 59% Se p and 41% Pb s at the valence top, and 71% Pb p and 24% Se s at the conduction bottom. The tin and lead chalcogenides that we tested have such a top too, and their gaps came out too wide by about 0.6 eV or more, partly for want of spin–orbit coupling.", "Band gap in r²SCAN+rVV10 itself, by our DFT code in the ground state: 0.57 eV, direct, at L."], "on_the_method": {"caveats": ["With the correction, the projection is 59% Se p and 41% Pb s at the valence top, and 71% Pb p and 24% Se s at the conduction bottom. The tin and lead chalcogenides that we tested have such a top too, and their gaps came out too wide by about 0.6 eV or more, partly for want of spin–orbit coupling."]}}, "run_times": {"this_calculation": ["VASP, PBEsol-1/2 ground state and band-edge search, with the coarser runs that choose the correction (2 atoms, 7×7×7 k-mesh): 76 s on 16 vCPUs (AMD EPYC)."]}}